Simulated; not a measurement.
{"formula": "RbBi2", "space_group": "Fd-3m", "property": "the elastic constants, and the bulk, shear and Young's moduli, in a hybrid", "method": {"name": "small strains in a hybrid, starting from the crystal as relaxed in r²SCANh", "program": "dft", "run_in": "r²SCANh", "as_run": ["The DFT code strained the relaxed crystal in r²SCANh. Its stresses are corrected for a coarse k-mesh by runs of r²SCAN. r²SCAN has next to no gap there, so a second coarse mesh checks that correction. With unscreened exchange a metal's shear constants may be further off."], "in_general": "The crystal is strained slightly along each independent direction, in the hybrid that relaxed it and its own magnetic order. Each cell's atoms are relaxed on a coarse k-mesh, and r²SCAN's change of stress on a fine one corrects for that, except in a magnetic or correlated insulator, or where a strain nearly closes r²SCAN's gap. The moduli are Hill's means at 0 K. The DFT code relaxes the crystal and each strained cell's atoms, and gives the stresses. Our own scripts combine them and fit the constants.", "caveats": ["Those differ slightly, which adds to the error of any difference between the runs, and can by itself fail a check."]}, "caution": "Some of these results are doubtful; see the notes after them.", "values": {"bulk_modulus_in_GPa": 31, "shear_modulus_in_GPa": 9, "Young's_modulus_in_GPa": 24}, "structure": {"origin_choice": 2, "cell": {"a": 9.636}, "sites": [["Rb", "8a", 0.125, 0.125, 0.125], ["Bi", "16d", 0.5, 0.5, 0.5]], "relaxed_in": "r²SCANh", "starting_structure": "a calculated one from the Materials Project"}, "notes_on_the_results": {"notes": ["The DFT code strained the relaxed crystal in r²SCANh. Its stresses are corrected for a coarse k-mesh by runs of r²SCAN. r²SCAN has next to no gap there, so a second coarse mesh checks that correction. With unscreened exchange a metal's shear constants may be further off.", "Elastic constants in GPa (atoms relaxed under strains of about 2%): C₁₁ = 44.4, C₁₂ = 24.2, C₄₄ = 8.1.", "A polycrystal, by Hill's mean: bulk modulus 30.9 GPa, shear modulus 8.8 GPa, Young's modulus 24.2 GPa, Poisson's ratio 0.37.", "With 125 k-points on the coarse mesh in place of 64, the bulk and shear moduli are 30.8 and 5.7 GPa, and single strains' stiffnesses move by up to 40%.", "Held at r²SCANh's lattice and not its own, and with its atoms relaxed, r²SCAN gives a bulk modulus of 31.1 GPa and a shear modulus of 9.8 GPa."], "on_the_method": {"caveats": ["With 125 k-points on the coarse mesh in place of 64, the bulk and shear moduli are 30.8 and 5.7 GPa, and single strains' stiffnesses move by up to 40%."]}}, "run_times": {"this_calculation": ["r²SCAN relaxation in a fixed cell for the elastic constants, 3 runs (6 atoms, 10×10×10 k-mesh): from 6 s (1 step) to 50 s (3 steps) on 16 vCPUs, summing to 1.8 min.", "r²SCANh relaxation in a fixed cell for the elastic constants, 2 runs (6 atoms, 4×4×4 k-mesh, 1 step): 67 s to 1.9 min each on 16 vCPUs.", "r²SCAN single point for the elastic constants, 4 runs (6 atoms): from 5 s (4×4×4 k-mesh) to 6 s (5×5×5 k-mesh) on 4 vCPUs (AMD EPYC), summing to 22 s.", "r²SCAN single point for the elastic constants, 2 runs (6 atoms, 10×10×10 k-mesh): 7 s each on 16 vCPUs (AMD EPYC).", "r²SCANh single point for the elastic constants, 2 runs (6 atoms, 5×5×5 k-mesh): 79 to 83 s each on 16 vCPUs.", "Together these used 2.1 vCPU-hours."]}}